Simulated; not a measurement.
{"formula": "Mg2Zn11", "space_group": "Pm-3", "property": "plasma frequency and Fermi velocity", "method": {"name": "r²SCAN", "program": "The DFT code and BoltzTraP2 26.3.1", "known_error": "In our tests on 28 metals, its plasma frequencies missed the measured ones by 13% in the median and were mostly too high, most of all in the magnets Fe and FeSn, at 1.7 and 2.6 times the measured."}, "notes": ["BoltzTraP2 interpolated the bands from 1168 irreducible k-points. The sums over the Fermi surface are at 300 K, without spin–orbit coupling. The plasma frequency is Drude's, unscreened. All electrons are taken to have one mean free path λ, which isn't calculated. Correlations that make electrons heavier are left out."], "caution": "The crystal's structure or ground state is in some doubt; see the notes after the results.", "values": {"plasma_frequency_eV": 4.14, "rms_fermi_velocity_1e5_m_per_s": 6.88, "resistivity_times_mean_free_path_1e-16_ohm_m2": 21.6}, "structure": {"cell": {"a": 8.398}, "sites": [["Mg", "6f", 0.1986, 0, 0.5], ["Zn", "1a", 0, 0, 0], ["Zn", "6g", 0.3388, 0.5, 0], ["Zn", "6h", 0.2702, 0.5, 0.5], ["Zn", "8i", 0.2817, 0.2817, 0.2817], ["Zn", "12j", 0, 0.1578, 0.2635]], "relaxed_in": "r²SCAN", "starting_structure": "a measured one from the Crystallography Open Database"}, "ground_state": {"method": "r²SCAN", "program": "dft", "energy_above_hull_meV_per_atom": 0, "magnetic_order": "none"}, "notes_on_the_results": {"notes": ["On their own k-mesh, these sums have 0.21 states per eV and atom at the Fermi level.", "The remaining notes are on the crystal's structure and ground state.", "Its volume ends 5% smaller than in the measured structure from which it began, which is beyond the usual error."]}, "run_times": {"this_property": ["r²SCAN single point with band energies, 12 runs (39 atoms, 5×5×5 k-mesh): from 24 s (bands at 35 k-points) to 3.6 min (bands at 584 k-points) on 16 vCPUs (AMD EPYC), summing to 27 min.", "BoltzTraP2, band interpolation and Boltzmann transport, 6 runs (39 atoms, 13 bands): from 5 s (15 irreducible k-points) to 15 s (1,168 irreducible k-points) on 4 vCPUs (AMD EPYC), summing to 54 s.", "Together these used 7.3 vCPU-hours."]}}